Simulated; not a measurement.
{"formula": "LaP", "space_group": "Fm-3m", "property": "Seebeck coefficient against doping and temperature", "of": {"carriers": "electrons"}, "method": {"name": "Boltzmann equation at a constant relaxation time, on r²SCAN's bands with spin–orbit coupling and without rVV10", "program": "The DFT code and BoltzTraP2 26.3.1", "known_error": "In our tests on six undoped semimetals at 300 K, it had the wrong sign in four, and missed the measured coefficients by 9 to 177 μV/K. In later tests with the DFT code on ScAs and WSi₂, whose bands overlap by over 1 eV, it had the right signs, and missed their small coefficients by up to 7 μV/K. In our tests on 18 doped crystals with gaps under 1 eV in r²SCAN, it missed 76 measured coefficients by 24 μV/K in the median, and nine in ten by under 100."}, "notes": ["BoltzTraP2 interpolated the bands from 156 k-points that symmetry leaves distinct, and misses further points near the edges by about 2 meV.", "The undoped values hang on the gap, and the coefficient above all on the assumption that electrons and holes have the same relaxation time.", "Each mass is that of one parabolic band with as many electrons and the same conductivity or Seebeck coefficient. Those are of the electrons alone, and count the undoped crystal's own among them.", "While one sign of carrier conducts, the coefficient depends on how the relaxation time changes with energy, and not on its length. The second set of values has scattering in proportion to the density of states, which in doped crystals missed measurements by more, nearly always falling short, and sometimes had the wrong sign.", "Doping only moves the Fermi level in the static crystal's bands, which is crude at 10²¹ per cm³. Phonon drag and polarons are left out, and whether the crystal can be so doped or so heated isn't calculated."], "caution": "Some of these results are doubtful; see the notes after them.", "structure": {"cell": {"a": 6.05}, "sites": [["La", "4a", 0, 0, 0], ["P", "4b", 0.5, 0.5, 0.5]], "relaxed_in": "r²SCAN+rVV10", "starting_structure": "a measured one from the Crystallography Open Database"}, "values": {"net_doping_per_cm3": [1e+18, 1e+19, 1e+20, 1e+21], "seebeck_coefficient_microvolt_per_K": {"300 K": [-130, -172, -70, -22], "600 K": [-70, -100, -123, -45], "900 K": [-37, -50, -121, -66]}, "seebeck_coefficient_with_scattering_by_density_of_states_microvolt_per_K": {"300 K": [-144, -126, -30, -7], "600 K": [-111, -112, -67, -14], "900 K": [-98, -99, -85, -22]}, "conductivity_over_relaxation_time_1e18_per_ohm_m_s": {"300 K": [1.0, 2.1, 14, 81], "600 K": [4.3, 4.7, 13, 80], "900 K": [9.7, 10, 15, 79]}, "undoped_seebeck_coefficient_microvolt_per_K": {"300 K": -111, "600 K": -66, "900 K": -35}, "undoped_seebeck_coefficient_with_scattering_by_density_of_states_microvolt_per_K": {"300 K": -140, "600 K": -110, "900 K": -98}, "undoped_conductivity_over_relaxation_time_1e18_per_ohm_m_s": {"300 K": 0.97, "600 K": 4.3, "900 K": 9.7}, "undoped_carriers_of_each_sign_per_cm3": {"300 K": 3.8e+18, "600 K": 2.1e+19, "900 K": 5.4e+19}, "fermi_level_above_the_conduction_band_bottom_eV": {"300 K": [-0.01, 0.02, 0.14, 0.49], "600 K": [0.0, 0.01, 0.12, 0.48], "900 K": [0.02, 0.03, 0.1, 0.47]}, "conductivity_mass_in_electron_masses": {"300 K": [0.15, 0.16, 0.2, 0.35], "600 K": [0.19, 0.19, 0.22, 0.35], "900 K": [0.23, 0.23, 0.25, 0.36]}, "seebeck_mass_in_electron_masses": {"300 K": [0.45, 0.46, 0.52, 0.75], "600 K": [0.5, 0.51, 0.54, 0.75], "900 K": [0.56, 0.56, 0.58, 0.76]}, "highest_power_factor_over_relaxation_time_1e10_W_per_m_K2_s": {"300 K": 7.9, "600 K": 21, "900 K": 37}, "doping_at_that_power_factor_per_cm3": {"300 K": 3e+19, "600 K": 2e+20, "900 K": 4e+20}, "seebeck_coefficient_at_that_power_factor_microvolt_per_K": {"300 K": -122, "600 K": -106, "900 K": -96}, "with_a_coefficient_of_at_least_100_microvolt_per_K": {"highest_power_factor_over_relaxation_time_1e10_W_per_m_K2_s": {"900 K": 37}, "doping_at_that_power_factor_per_cm3": {"900 K": 4e+20}, "seebeck_coefficient_at_that_power_factor_microvolt_per_K": {"900 K": -101}}, "gap_of_these_bands_eV": 0.05}, "ground_state": {"method": "r²SCAN+rVV10", "program": "dft", "energy_above_hull_meV_per_atom": 0, "magnetic_order": "none"}, "notes_on_the_results": {"notes": ["The undoped crystal's own electrons and holes change the coefficient by 10 μV/K or more up to 10¹⁹ per cm³ at 300 K, up to 10¹⁹ at 600 K and up to 10²⁰ at 900 K, and the second set's often at heavier doping and lower temperature too. Those values hang on the gap, and on giving electrons and holes the same relaxation time. r²SCAN usually makes a gap too narrow. HSE06 gives these bands a gap of 0.07 eV.", "The bands have a gap of 0.05 eV, against a gap of 0.08 eV without spin–orbit coupling. A narrow gap or an overlap can change much with the method, and these results with it. r²SCAN puts empty f bands too low and filled ones too high, so these results would be unreliable if the narrow f bands of La lay near a band edge, which this calculation doesn't tell.", "Within 0.3 eV of their bottom, the conduction bands have minima at X (3 valleys). Valleys with a barrier of under 15 meV between them count as one.", "If the real crystal has a gap, even HSE06 may leave it too narrow or closed, since the structure was relaxed without one, which can move the bonds that set it.", "The highest power factor is sought among the dopings of 10¹⁷ to 10²¹ per cm³ that give the coefficient the carriers' own sign, and leave the Fermi level within 0.5 eV of the gap. At 900 K its coefficient is under 100 μV/K in size, so the carriers' own conduction of heat would leave a poor thermoelectric.", "The remaining notes are on the crystal's structure and ground state.", "The ground state's bands, in r²SCAN+rVV10, touch or overlap only slightly, and that functional can close a real gap."]}, "run_times": {"this_property": ["r²SCAN single point, 2 runs (2 atoms): 4 s (6×6×6 k-mesh) and 7 s (16×16×16 k-mesh) on 4 vCPUs (AMD EPYC).", "r²SCAN single point with band energies, 3 runs (2 atoms, 9×9×9 k-mesh): from 4 s (bands at 3 k-points) to 6 s (bands at 132 k-points) on 4 vCPUs (AMD EPYC), summing to 15 s.", "r²SCAN+SOC single point with band energies, 4 runs (2 atoms, 1,024 k-points): from 7 s (bands at 35 k-points) to 8 s (bands at 60 k-points) on 4 vCPUs (AMD EPYC), summing to 30 s.", "BoltzTraP2, band interpolation and Boltzmann transport (2 atoms, 4 bands, 156 irreducible k-points): 15 s on 4 vCPUs (AMD EPYC).", "BoltzTraP2, band interpolation and search for valleys (2 atoms, 4 bands, 156 irreducible k-points): 25 s on 4 vCPUs (AMD EPYC).", "Together these used 6.4 vCPU-minutes."]}}